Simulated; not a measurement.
{"series": "HfO2 with n Mg on cation sites and n anion vacancies, in a cell of 32 formula units, stress-free", "what_changes": "the number n", "about": "These values are gathered from the members' own records, and the series may have further members that aren't given here. A pair of members is compared in the methods that have both. The methods disagree on it if two put it in opposite orders, each by more than any stated margin, and it's otherwise too close to tell if one is within that margin. Signs are counted likewise. A percentage is null where the mean size is within the margin. Agreement between methods doesn't show that they're right.", "quantities": [{"quantity": "the monoclinic (P2₁/c) phase's energy over the polar phase's, in meV per formula unit", "methods_and_checks": ["DFT, from structures that the learned potential PET-MAD proposed. Each semilocal functional has its own relaxations, and any other method is a single point on those of r²SCAN+rVV10. The nearest checks against measurements follow, for r²SCAN+rVV10. The tetragonal phase's energy over the monoclinic's at 0 K, against the heats of that change in hot HfO2 and ZrO2: 28% too high on 2 values (mark 30%); the change is 98% off. This missed our marks. Whether the dopants with which one lab found a high remanent polarisation (Y, La, Sr, Ba, Nd, Sm and Er) favour polar over monoclinic HfO2, at 6.25%, more than those with a low one (Al, Ga, In, Mg, Co and Ni): 42 of 42 pairs go the right way. This met our marks. The order within either group wasn't tested. Which way HfO2's phases move with more Y, Sr, Ba, Mg or Ce, against experiment: 5 of 6 go the right way. This met our marks. The wrong one is Mg's."], "members": [{"member": "n = 0 (Hf32O64)", "r²SCAN+rVV10": -44.2, "r²SCAN": -61.7, "PBEsol": -60.8, "LDA": -49.6, "HSE06": -69.3, "RPA@r²SCAN": -45.1}, {"member": "n = 1 (Hf31MgO63)", "r²SCAN+rVV10": -45.4, "r²SCAN": -62.0, "PBEsol": -60.4, "LDA": -49.5, "HSE06": -70.3}, {"member": "n = 2 (Hf30Mg2O62)", "r²SCAN": -62.7, "PBEsol": -60.7, "LDA": -50.6, "HSE06": -70.7}, {"member": "n = 3 (Hf29Mg3O61)", "r²SCAN": -52.5, "PBEsol": -50.9, "LDA": -39.8, "HSE06": -62.1}]}, {"quantity": "the tetragonal (P4₂/nmc) phase's energy over the polar phase's, in meV per formula unit", "methods_and_checks": ["DFT, from structures that the learned potential PET-MAD proposed. Each semilocal functional has its own relaxations, and any other method is a single point on those of r²SCAN+rVV10. The nearest checks against measurements follow, for r²SCAN+rVV10. The tetragonal phase's energy over the monoclinic's at 0 K, against the heats of that change in hot HfO2 and ZrO2: 28% too high on 2 values (mark 30%); the change is 98% off. This missed our marks. Whether the dopants with which one lab found a high remanent polarisation (Y, La, Sr, Ba, Nd, Sm and Er) favour polar over monoclinic HfO2, at 6.25%, more than those with a low one (Al, Ga, In, Mg, Co and Ni): 42 of 42 pairs go the right way. This met our marks. The order within either group wasn't tested. Which way HfO2's phases move with more Y, Sr, Ba, Mg or Ce, against experiment: 5 of 6 go the right way. This met our marks. The wrong one is Mg's."], "members": [{"member": "n = 0 (Hf32O64)", "r²SCAN+rVV10": 81.3, "r²SCAN": 82.7, "PBEsol": 75.3, "LDA": 68.3, "HSE06": 77.2, "RPA@r²SCAN": 74.4}, {"member": "n = 1 (Hf31MgO63)", "note": "Its own record lists a doubt. In r²SCAN, the tetragonal phase relaxed to a structure nearer to the polar phase.", "r²SCAN+rVV10": 60.8, "PBEsol": 56.1, "LDA": 49.1, "HSE06": 56.9}, {"member": "n = 2 (Hf30Mg2O62)", "note": "Its own record lists a doubt. The cell that is listed as tetragonal is so only on average. It has distorted with the cell's own period, and only 53% of the Hf and Zr that could have eight bonds keep them. An undistorted tetragonal phase would lie higher.", "r²SCAN": 17.1, "PBEsol": 11.9, "LDA": 5.3, "HSE06": 13.2}, {"member": "n = 3 (Hf29Mg3O61)", "note": "In r²SCAN+rVV10 the tetragonal cell is nearer to the cubic phase than to the tetragonal one. Its own record lists a doubt. The cell that is listed as tetragonal is so only on average. It has distorted with the cell's own period, and only 33% of the Hf and Zr that could have eight bonds keep them. An undistorted tetragonal phase would lie higher.", "r²SCAN": -21.5, "PBEsol": -25.4, "LDA": -32.2, "HSE06": -25.3}]}, {"quantity": "the polar phase's gap, in eV", "methods_and_checks": ["DFT, from structures that the learned potential PET-MAD proposed. Each semilocal functional has its own relaxations, and any other method is a single point on those of r²SCAN+rVV10. The gap counts a defect's level. The nearest checks against measurements follow. The HSE06 gap, against a film of Hf0.5Zr0.5O2: 6% too high on 1 value (mark 10%). This met our marks."], "members": [{"member": "n = 0 (Hf32O64)", "r²SCAN+rVV10": 4.98, "r²SCAN": 4.98, "PBEsol": 4.38, "LDA": 4.37, "HSE06": 6.14, "G₀W₀@r²SCAN": 6.47}, {"member": "n = 1 (Hf31MgO63)", "r²SCAN+rVV10": 4.19, "r²SCAN": 4.28, "PBEsol": 3.77, "LDA": 3.72, "HSE06": 5.37}, {"member": "n = 2 (Hf30Mg2O62)", "r²SCAN+rVV10": 4.3, "r²SCAN": 4.36, "PBEsol": 3.84, "LDA": 3.82, "HSE06": 5.44}, {"member": "n = 3 (Hf29Mg3O61)", "r²SCAN+rVV10": 4.14, "r²SCAN": 4.2, "PBEsol": 3.64, "LDA": 3.62, "HSE06": 5.25}], "agreement": {"margin": 0.03, "all methods": {"on_each_member's_sign": {"agree": 4, "disagree": 0}, "on_each_pair's_order": {"agree": 6, "disagree": 0}}, "r²SCAN against r²SCAN+rVV10": {"on_each_member's_sign": {"agree": 4, "disagree": 0}, "on_each_pair's_order": {"agree": 6, "disagree": 0}, "mean_difference": 0.0525, "mean_absolute_difference_as_percent_of_the_mean_size": 1.2, "mean_absolute_difference_in_changes_between_members_as_percent_of_their_mean_size": 10.3}, "PBEsol against r²SCAN+rVV10": {"on_each_member's_sign": {"agree": 4, "disagree": 0}, "on_each_pair's_order": {"agree": 6, "disagree": 0}, "mean_difference": -0.495, "mean_absolute_difference_as_percent_of_the_mean_size": 11.2, "mean_absolute_difference_in_changes_between_members_as_percent_of_their_mean_size": 22.1}, "LDA against r²SCAN+rVV10": {"on_each_member's_sign": {"agree": 4, "disagree": 0}, "on_each_pair's_order": {"agree": 6, "disagree": 0}, "mean_difference": -0.52, "mean_absolute_difference_as_percent_of_the_mean_size": 11.8, "mean_absolute_difference_in_changes_between_members_as_percent_of_their_mean_size": 17.5}, "HSE06 against r²SCAN+rVV10": {"on_each_member's_sign": {"agree": 4, "disagree": 0}, "on_each_pair's_order": {"agree": 6, "disagree": 0}, "mean_difference": 1.15, "mean_absolute_difference_as_percent_of_the_mean_size": 26.1, "mean_absolute_difference_in_changes_between_members_as_percent_of_their_mean_size": 8.7}}}, {"quantity": "the barrier to uniform reversal by the tetragonal structure, in meV per formula unit", "methods_and_checks": ["DFT, from structures that the learned potential PET-MAD proposed. Each semilocal functional has its own relaxations, and any other method is a single point on those of r²SCAN+rVV10. A barrier is its top over the starting state, so it leaves out the larger climb from any lower structure on the way. Barriers have no measured values. The nearest checks against measurements follow, for r²SCAN+rVV10. The steepest slope of a uniform reversal's energy against its polarisation, on the route where it's least, against the coercive fields along c of (111) HfO2 films with Ce, Y or Zr: 7.7 times as large on 5 values (mark 50%). This missed our marks. Films switch by nuclei and moving walls."], "members": [{"member": "n = 0 (Hf32O64)", "r²SCAN+rVV10": 85.6, "r²SCAN": 84.6, "PBEsol": 79.8, "LDA": 78.9, "HSE06": 80.2, "RPA@r²SCAN": 83.9}, {"member": "n = 1 (Hf31MgO63)", "r²SCAN+rVV10": 66.9, "r²SCAN": 69.1, "PBEsol": 62.3, "LDA": 59.9, "HSE06": 62.1}, {"member": "n = 2 (Hf30Mg2O62)", "r²SCAN+rVV10": 47.7, "r²SCAN": 47.5, "PBEsol": 44.9, "LDA": 42.6, "HSE06": 44.8}, {"member": "n = 3 (Hf29Mg3O61)", "note": "No value, as the reversed state distorted past our own limits for counting it as that phase, or changed its variant."}], "agreement": {"margin": 2.0, "all methods": {"on_each_member's_sign": {"agree": 3, "disagree": 0}, "on_each_pair's_order": {"agree": 3, "disagree": 0}}, "r²SCAN against r²SCAN+rVV10": {"on_each_member's_sign": {"agree": 3, "disagree": 0}, "on_each_pair's_order": {"agree": 3, "disagree": 0}, "mean_difference": 0.333, "mean_absolute_difference_as_percent_of_the_mean_size": 1.7, "mean_absolute_difference_in_changes_between_members_as_percent_of_their_mean_size": 8.4}, "PBEsol against r²SCAN+rVV10": {"on_each_member's_sign": {"agree": 3, "disagree": 0}, "on_each_pair's_order": {"agree": 3, "disagree": 0}, "mean_difference": -4.4, "mean_absolute_difference_as_percent_of_the_mean_size": 6.6, "mean_absolute_difference_in_changes_between_members_as_percent_of_their_mean_size": 7.9}, "LDA against r²SCAN+rVV10": {"on_each_member's_sign": {"agree": 3, "disagree": 0}, "on_each_pair's_order": {"agree": 3, "disagree": 0}, "mean_difference": -6.27, "mean_absolute_difference_as_percent_of_the_mean_size": 9.4, "mean_absolute_difference_in_changes_between_members_as_percent_of_their_mean_size": 5.0}, "HSE06 against r²SCAN+rVV10": {"on_each_member's_sign": {"agree": 3, "disagree": 0}, "on_each_pair's_order": {"agree": 3, "disagree": 0}, "mean_difference": -4.37, "mean_absolute_difference_as_percent_of_the_mean_size": 6.5, "mean_absolute_difference_in_changes_between_members_as_percent_of_their_mean_size": 6.6}}}, {"quantity": "the barrier to uniform reversal across the cation planes, in meV per formula unit", "methods_and_checks": ["DFT, from structures that the learned potential PET-MAD proposed. Each semilocal functional has its own relaxations, and any other method is a single point on those of r²SCAN+rVV10. A barrier is its top over the starting state, so it leaves out the larger climb from any lower structure on the way. Barriers have no measured values. The nearest checks against measurements follow, for r²SCAN+rVV10. The steepest slope of a uniform reversal's energy against its polarisation, on the route where it's least, against the coercive fields along c of (111) HfO2 films with Ce, Y or Zr: 7.7 times as large on 5 values (mark 50%). This missed our marks. Films switch by nuclei and moving walls."], "members": [{"member": "n = 0 (Hf32O64)", "r²SCAN+rVV10": 167.7, "r²SCAN": 182.0, "PBEsol": 170.5, "LDA": 166.2, "HSE06": 200.1, "RPA@r²SCAN": 180.2}, {"member": "n = 1 (Hf31MgO63)", "r²SCAN+rVV10": 160.2, "r²SCAN": 171.7, "PBEsol": 161.7, "LDA": 159.0, "HSE06": 187.5}, {"member": "n = 2 (Hf30Mg2O62)", "r²SCAN+rVV10": 168.2, "r²SCAN": 177.1, "PBEsol": 165.3, "LDA": 164.7, "HSE06": 191.3}, {"member": "n = 3 (Hf29Mg3O61)", "note": "No value, as the reversed state relaxed to a structure nearer to the tetragonal phase."}], "agreement": {"margin": 2.0, "all methods": {"on_each_member's_sign": {"agree": 3, "disagree": 0}, "on_each_pair's_order": {"agree": 2, "disagree": 0, "too_close_to_tell": 1}}, "r²SCAN against r²SCAN+rVV10": {"on_each_member's_sign": {"agree": 3, "disagree": 0}, "on_each_pair's_order": {"agree": 2, "disagree": 0, "too_close_to_tell": 1}, "mean_difference": 11.6, "mean_absolute_difference_as_percent_of_the_mean_size": 7.0, "mean_absolute_difference_in_changes_between_members_as_percent_of_their_mean_size": 67.5}, "PBEsol against r²SCAN+rVV10": {"on_each_member's_sign": {"agree": 3, "disagree": 0}, "on_each_pair's_order": {"agree": 2, "disagree": 0, "too_close_to_tell": 1}, "mean_difference": 0.467, "mean_absolute_difference_as_percent_of_the_mean_size": 1.5, "mean_absolute_difference_in_changes_between_members_as_percent_of_their_mean_size": 71.2}, "LDA against r²SCAN+rVV10": {"on_each_member's_sign": {"agree": 3, "disagree": 0}, "on_each_pair's_order": {"agree": 2, "disagree": 0, "too_close_to_tell": 1}, "mean_difference": -2.07, "mean_absolute_difference_as_percent_of_the_mean_size": 1.2, "mean_absolute_difference_in_changes_between_members_as_percent_of_their_mean_size": 28.8}, "HSE06 against r²SCAN+rVV10": {"on_each_member's_sign": {"agree": 3, "disagree": 0}, "on_each_pair's_order": {"agree": 2, "disagree": 0, "too_close_to_tell": 1}, "mean_difference": 27.6, "mean_absolute_difference_as_percent_of_the_mean_size": 16.7, "mean_absolute_difference_in_changes_between_members_as_percent_of_their_mean_size": 116.2}}}, {"quantity": "the barrier on the lowest free path found, in meV per formula unit", "methods_and_checks": ["DFT, from structures that the learned potential PET-MAD proposed. Each semilocal functional has its own relaxations, and any other method is a single point on those of r²SCAN+rVV10. A barrier is its top over the starting state, so it leaves out the larger climb from any lower structure on the way. On a free path the rows of atoms needn't reverse in step, so its barrier depends on the cell's size. The main method is r²SCAN+rVV10. The other methods have only the saddle that is highest in the main one. Barriers have no measured values. The nearest checks against measurements follow, for r²SCAN+rVV10. The steepest slope of a uniform reversal's energy against its polarisation, on the route where it's least, against the coercive fields along c of (111) HfO2 films with Ce, Y or Zr: 7.7 times as large on 5 values (mark 50%). This missed our marks. Films switch by nuclei and moving walls."], "members": [{"member": "n = 0 (Hf32O64)", "r²SCAN+rVV10": 60.9, "r²SCAN": 65.4, "PBEsol": 60.0, "LDA": 59.7}, {"member": "n = 1 (Hf31MgO63)", "r²SCAN+rVV10": 54.6, "r²SCAN": 58.8, "PBEsol": 53.4, "LDA": 53.1, "HSE06": 63.9}, {"member": "n = 2 (Hf30Mg2O62)", "r²SCAN+rVV10": 38.2, "r²SCAN": 39.3, "PBEsol": 35.7, "LDA": 32.8, "HSE06": 36.3}, {"member": "n = 3 (Hf29Mg3O61)", "note": "No value, for a reason that its own record gives."}]}, {"quantity": "the polarisation that reverses by the tetragonal structure, in μC/cm²", "methods_and_checks": ["DFT, from structures that the learned potential PET-MAD proposed. Each semilocal functional has its own relaxations, and any other method is a single point on those of r²SCAN+rVV10. The nearest checks against measurements follow, for r²SCAN+rVV10. The polarisation by the tetragonal route, against spontaneous ones inferred from Y-doped HfO2 films: 12% off on 3 values (mark 20%). This met our marks. That polarisation, against √3 times the remanent one of (111) HfO2 films with Ce, Y or Zr: 2.1 times as large on 5 values (mark 20%); the changes are 46% off; 2 of 2 go the right way. This missed our marks. A remanent value counts only the part of a film that is polar and switches."], "members": [{"member": "n = 0 (Hf32O64)", "r²SCAN+rVV10": 53.9, "r²SCAN": 52.2, "PBEsol": 54.4, "LDA": 56.9}, {"member": "n = 1 (Hf31MgO63)", "r²SCAN+rVV10": 50.1, "r²SCAN": 48.4, "PBEsol": 50.5, "LDA": 52.8}, {"member": "n = 2 (Hf30Mg2O62)", "r²SCAN+rVV10": 46.4, "r²SCAN": 45.3, "PBEsol": 47.0, "LDA": 48.9}, {"member": "n = 3 (Hf29Mg3O61)", "note": "No value, as the reversed state distorted past our own limits for counting it as that phase, or changed its variant."}], "agreement": {"margin": 0.3, "all methods": {"on_each_member's_sign": {"agree": 3, "disagree": 0}, "on_each_pair's_order": {"agree": 3, "disagree": 0}}, "r²SCAN against r²SCAN+rVV10": {"on_each_member's_sign": {"agree": 3, "disagree": 0}, "on_each_pair's_order": {"agree": 3, "disagree": 0}, "mean_difference": -1.5, "mean_absolute_difference_as_percent_of_the_mean_size": 3.0, "mean_absolute_difference_in_changes_between_members_as_percent_of_their_mean_size": 8.0}, "PBEsol against r²SCAN+rVV10": {"on_each_member's_sign": {"agree": 3, "disagree": 0}, "on_each_pair's_order": {"agree": 3, "disagree": 0}, "mean_difference": 0.5, "mean_absolute_difference_as_percent_of_the_mean_size": 1.0, "mean_absolute_difference_in_changes_between_members_as_percent_of_their_mean_size": 2.7}, "LDA against r²SCAN+rVV10": {"on_each_member's_sign": {"agree": 3, "disagree": 0}, "on_each_pair's_order": {"agree": 3, "disagree": 0}, "mean_difference": 2.73, "mean_absolute_difference_as_percent_of_the_mean_size": 5.5, "mean_absolute_difference_in_changes_between_members_as_percent_of_their_mean_size": 6.7}}}, {"quantity": "the polarisation that reverses across the cation planes, in μC/cm²", "methods_and_checks": ["DFT, from structures that the learned potential PET-MAD proposed. Each semilocal functional has its own relaxations, and any other method is a single point on those of r²SCAN+rVV10. The nearest checks against measurements follow, for r²SCAN+rVV10. The polarisation by the tetragonal route, against spontaneous ones inferred from Y-doped HfO2 films: 12% off on 3 values (mark 20%). This met our marks. That polarisation, against √3 times the remanent one of (111) HfO2 films with Ce, Y or Zr: 2.1 times as large on 5 values (mark 20%); the changes are 46% off; 2 of 2 go the right way. This missed our marks. A remanent value counts only the part of a film that is polar and switches."], "members": [{"member": "n = 0 (Hf32O64)", "r²SCAN+rVV10": 68.2, "r²SCAN": 69.3, "PBEsol": 67.7, "LDA": 67.4}, {"member": "n = 1 (Hf31MgO63)", "r²SCAN+rVV10": 66.7, "r²SCAN": 68.0, "PBEsol": 66.5, "LDA": 66.3}, {"member": "n = 2 (Hf30Mg2O62)", "r²SCAN+rVV10": 69.4, "r²SCAN": 69.9, "PBEsol": 68.9, "LDA": 69.1}, {"member": "n = 3 (Hf29Mg3O61)", "note": "No value, as the reversed state relaxed to a structure nearer to the tetragonal phase."}], "agreement": {"margin": 0.3, "all methods": {"on_each_member's_sign": {"agree": 3, "disagree": 0}, "on_each_pair's_order": {"agree": 3, "disagree": 0}}, "r²SCAN against r²SCAN+rVV10": {"on_each_member's_sign": {"agree": 3, "disagree": 0}, "on_each_pair's_order": {"agree": 3, "disagree": 0}, "mean_difference": 0.967, "mean_absolute_difference_as_percent_of_the_mean_size": 1.4, "mean_absolute_difference_in_changes_between_members_as_percent_of_their_mean_size": 29.6}, "PBEsol against r²SCAN+rVV10": {"on_each_member's_sign": {"agree": 3, "disagree": 0}, "on_each_pair's_order": {"agree": 3, "disagree": 0}, "mean_difference": -0.4, "mean_absolute_difference_as_percent_of_the_mean_size": 0.6, "mean_absolute_difference_in_changes_between_members_as_percent_of_their_mean_size": 11.1}, "LDA against r²SCAN+rVV10": {"on_each_member's_sign": {"agree": 3, "disagree": 0}, "on_each_pair's_order": {"agree": 3, "disagree": 0}, "mean_difference": -0.5, "mean_absolute_difference_as_percent_of_the_mean_size": 0.7, "mean_absolute_difference_in_changes_between_members_as_percent_of_their_mean_size": 18.5}}}]}